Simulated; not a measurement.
{"formula": "Sr2ZnSbP", "space_group": "Cmc2_1", "property": "band gap under pressure", "method": {"name": "r²SCAN+rVV10, from cells of slightly less and more volume with the shape and atoms relaxed, at 0 K", "program": "dft", "known_error": "In our tests of r²SCAN on nine mostly stiff crystals without moments, the gap's dE/d ln V was on average 1.0 eV from the measured one and its dE/dP 7 meV per GPa, though a soft crystal's error per GPa can be many times that."}, "notes": ["The slopes leave out spin–orbit coupling, which can change them."], "caution": "The crystal's structure or ground state is in some doubt; see the notes after the results.", "structure": {"cell": {"a": 4.351, "b": 18.385, "c": 7.192}, "sites": [["Sr", "4a", 0, 0.0115, 0], ["Sr", "4a", 0, 0.1925, 0.2413], ["Zn", "4a", 0, 0.3741, 0.0696], ["Sb", "4a", 0, 0.1657, 0.7455], ["P", "4a", 0, 0.4282, 0.7765]], "relaxed_in": "r²SCAN+rVV10", "starting_structure": "a calculated one, made by putting other elements into a structure from the Materials Project or the Crystallography Open Database and relaxing it with the learned potential PET-OMat"}, "values": {"gap_slope_with_pressure_meV_per_GPa": -28.3, "gap_slope_with_log_volume_eV": 1.17, "least_direct_gap_slope_with_log_volume_eV": 1.02, "hydrostatic_bulk_modulus_GPa": 41.5}, "ground_state": {"method": "r²SCAN+rVV10", "program": "dft", "energy_above_hull_meV_per_atom": 0, "band_gap_eV": 0.35, "band_gap_with_spin_orbit_eV": 0.32, "magnetic_order": "none"}, "notes_on_the_results": {"notes": ["With 1% less and more volume (steps of 0.01 in ln V), and the shape and atoms relaxed, the pressure changes by +0.42 and −0.41 GPa, which is a bulk modulus of 41.5 GPa. Each 1% of volume changes a by 0.21%, b by 0.34% and c by 0.45%.", "The r²SCAN+rVV10 gap changes by −12 meV when squeezed and by +12 meV when stretched, so dE/d ln V is 1.17 eV and dE/dP is −28.3 meV per GPa.", "The least direct gap changes by −10 meV when squeezed and by +10 meV when stretched, so its dE/d ln V is 1.02 eV and its dE/dP is −24.7 meV per GPa.", "The remaining notes are on the crystal's structure and ground state.", "In r²SCAN+rVV10, a gap as narrow as this crystal's is often half the real one, or less."]}, "run_times": {"this_property": ["r²SCAN+rVV10 relaxation in a fixed cell, 6 runs (10 atoms, 160 k-points): from 11 s (1 step) to 30 s (4 steps) on 16 vCPUs (AMD EPYC), summing to 1.9 min.", "r²SCAN+rVV10 single point with band energies, 3 runs (10 atoms, 120 k-points, bands at 32 k-points): 10 to 13 s each on 16 vCPUs (AMD EPYC), summing to 35 s.", "Together these used 39 vCPU-minutes."]}}